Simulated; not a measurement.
{"formula": "CaPtAl2", "space_group": "R3m", "property": "Bader charges", "method": {"name": "r²SCAN, with Bader's analysis of the density", "program": "our DFT code", "known_error": "In our tests on over 100 crystals, our DFT code's and VASP's mean charges of an element differed by 0.01 e in the median, and by about 0.3 e at most, in perchlorates, where our DFT code's match a calculation with all the electrons."}, "notes": ["Sites are numbered by element in the order of the structure's list, and are given only where an element's atoms differ by 0.05 e or more.", "A Bader charge is not an oxidation state: in a salt it's usually smaller, and in an alloy it also counts how the atoms share the space.", "Our own script averages the atoms' charges, and gives any maximum of the density on a bond between two like atoms of a non-metal or metalloid to those atoms.", "Electrons between the atoms, as in an electride, count as an atom's unless the density has a maximum there.", "The values leave out spin–orbit coupling."], "values": {"mean_charges_e": {"Ca": 1.4, "Pt": -3.97, "Al": 1.28}, "charges_of_unlike_sites_e": {"Al1": 1.48, "Al2": 1.09}, "mean_basin_volumes_Å3": {"Ca": 15.2, "Pt": 42.1, "Al": 14.2}}, "structure": {"cell": {"a": 4.319, "c": 15.925}, "sites": [["Ca", "3a", 0, 0, 0], ["Pt", "3a", 0, 0, 0.1853], ["Al", "3a", 0, 0, 0.5387], ["Al", "3a", 0, 0, 0.8022]], "relaxed_in": "r²SCAN", "starting_structure": "a calculated one from the Alexandria database"}, "ground_state": {"method": "r²SCAN", "program": "our DFT code", "energy_above_hull_meV_per_atom": 78, "magnetic_order": "none"}, "notes_on_the_results": {"notes": ["The remaining notes are on the crystal's structure and ground state.", "The crystal lies 78 meV per atom above another structure of this formula, one built by analogy with a form of CaPtIn₂, in space group Cmcm."]}, "run_times": {"this_property": ["Our DFT code, r²SCAN single point with Bader charges (4 atoms, 2,560 k-points): 20 s on 4 vCPUs (Intel Xeon)."]}}